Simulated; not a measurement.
{"material": "amorphous Nb₁₉Ti₁₂Ta₆Te₆₃ oxide", "nominal_atomic_percent": {"Nb": 6.08, "O": 68.0, "Ta": 1.92, "Te": 20.16, "Ti": 3.84}, "how_its_cells_were_made": "The learned potential PET-MAD-S 1.6 cooled 6 melts of about 100 atoms (starting temperature 2800 to 3000 K) at 62 to 65 K/ps, with its pressure corrected to DFT's, to 45% of their starting temperature, and then to 300 K in a few ps. VASP, in r²SCAN+rVV10 without spin, then relaxed each glass's atoms and volume at 0 K. Springs kept the hot anions from pairing. So fast a quench leaves more disorder than a real glass has, and the composition may really crystallise or unmix.", "cell": "Number 2 of 6. One cell's values scatter about the glass's.", "atoms_in_the_cell": {"Nb": 6, "O": 68, "Ta": 2, "Te": 20, "Ti": 4}, "structure": {"method": "A learned potential's quench, last relaxed in r²SCAN+rVV10 by our DFT code.", "cubic_cell_side_angstrom": 11.433, "positions_angstrom": {"Nb": [[4.76, 9.56, 5.84], [2.8, 9.6, 9.15], [9.15, 7.86, 0.84], [7.8, 9.91, 7.39], [4.45, 3.51, 4.76], [6.62, 1.41, 6.05]], "O": [[5.22, 2.13, 10.26], [1.7, 9.39, 10.84], [8.76, 8.21, 7.76], [2.05, 7.56, 8.69], [7.18, 5.98, 7.42], [8.83, 9.89, 0.86], [4.89, 1.57, 5.47], [5.82, 9.92, 3.92], [3.62, 9.64, 7.33], [9.61, 7.99, 2.9], [10.35, 10.88, 10.07], [0.7, 7.69, 3.75], [8.41, 7.92, 10.58], [6.88, 6.41, 4.71], [0.1, 8.43, 6.95], [3.45, 1.04, 0.73], [3.58, 10.56, 4.58], [0.88, 10.8, 4.39], [4.77, 4.1, 6.64], [10.11, 2.13, 3.05], [9.88, 10.46, 7.51], [3.66, 9.53, 1.93], [2.2, 7.03, 6.0], [7.41, 0.74, 4.33], [6.53, 2.26, 1.42], [4.43, 7.96, 5.05], [7.31, 7.65, 1.83], [6.24, 8.46, 6.73], [1.42, 1.41, 9.87], [8.13, 0.53, 7.3], [10.22, 2.17, 8.55], [2.73, 2.87, 5.13], [8.19, 9.55, 5.23], [9.76, 11.05, 3.78], [10.17, 6.56, 5.36], [0.43, 4.79, 0.32], [1.12, 10.32, 8.46], [9.63, 3.32, 0.96], [11.0, 8.17, 0.48], [6.48, 3.32, 4.5], [8.4, 2.62, 6.16], [6.19, 6.94, 9.62], [7.73, 3.77, 10.61], [9.21, 5.74, 9.18], [4.31, 2.91, 2.89], [1.99, 7.1, 1.17], [10.64, 3.94, 5.97], [0.97, 2.08, 7.09], [0.04, 11.09, 1.55], [7.86, 0.71, 10.8], [3.37, 2.61, 8.61], [5.09, 6.76, 0.7], [2.63, 0.9, 3.17], [9.01, 4.63, 3.73], [4.06, 5.29, 4.42], [6.6, 4.88, 2.15], [6.22, 2.26, 7.8], [2.89, 3.24, 11.32], [4.08, 8.45, 10.07], [9.28, 5.89, 0.56], [1.71, 4.62, 7.12], [1.23, 5.02, 4.39], [7.02, 9.89, 8.94], [0.6, 1.83, 4.62], [3.56, 11.2, 9.67], [2.62, 4.63, 1.91], [0.91, 2.38, 1.9], [6.15, 10.95, 6.45]], "Ta": [[2.86, 2.57, 1.73], [11.24, 0.51, 3.19]], "Te": [[2.32, 6.54, 4.14], [7.78, 10.42, 3.65], [10.49, 8.28, 4.52], [9.08, 4.95, 5.58], [9.55, 0.05, 0.17], [0.95, 6.75, 7.44], [9.77, 1.42, 6.81], [7.49, 3.29, 2.85], [0.74, 2.76, 8.8], [5.93, 6.64, 2.55], [5.71, 8.16, 10.93], [10.94, 3.7, 2.28], [5.79, 6.6, 6.25], [10.91, 9.39, 8.66], [5.01, 3.54, 8.46], [2.12, 0.69, 5.1], [4.35, 10.97, 2.81], [2.2, 5.38, 0.22], [1.25, 8.88, 1.13], [9.52, 4.51, 10.69]], "Ti": [[3.34, 1.52, 10.33], [6.86, 2.19, 11.08], [1.09, 3.69, 5.77], [7.96, 6.99, 8.84]]}}, "density": {"method": "The volume that VASP's r²SCAN+rVV10 gave after the learned potential's quench.", "known_error": "It was 4% from the measured density (root mean square) in 45 oxide glasses and dense films.", "g_per_cm3": 5.28}, "thermal_conductivity": {"method": "Calculated by the harmonic theory of Allen and Feldman, in r²SCAN+rVV10 without spin, by our plane-wave PAW DFT code. That relaxed the cell's atoms again at its volume, to 0.003 eV/Å, and found its force constants by perturbation theory, at 500 eV and Γ. They were interpolated to 4×4×4 wavevectors, with the long-ranged forces of the Born charges. A mode's diffusivity sums its couplings to the others by the heat flux, and we gave that sum's delta function a Gaussian's standard deviation of 0.97 meV, which is four spacings of the lower half of the modes. The modes have Bose–Einstein statistics, and the structure is frozen at every temperature. Anharmonicity, the long free paths of sound waves, any electrons' heat and a film's interfaces are left out.", "known_error": "It usually reads low, and it failed its check on films. For about 55 bulk oxide glasses at room temperature, it gave a median 0.8 of the measured value, and 0.65 to 1.1 for eight in ten. About a quarter of those were measured as diffusivities, which we multiplied by our own heat capacities. For 19 oxide and nitride films the median was 0.8 too, but that range was 0.5 to 1.6, and it predicted the changes between one laboratory's films no better than assuming none. In–Zn and In–Ga–Zn oxides read 0.45 to 0.75, and no oxide of Hf or Zr could be checked. Other temperatures are nearly unchecked, and the cold values can be much lower still, as Si₃N₄'s was at 100 K.", "at_300_k_w_per_m_k": 0.624, "along_x_y_and_z_at_300_k_w_per_m_k": [0.684, 0.604, 0.584], "by_temperature_w_per_m_k": {"100 K": 0.342, "150 K": 0.452, "200 K": 0.528, "250 K": 0.584, "300 K": 0.624, "400 K": 0.675, "500 K": 0.705, "600 K": 0.723}}, "dielectric_response": {"method": "Perturbation theory in r²SCAN+rVV10 by our DFT code, on a shifted 2×2×2 mesh, with the ions' part from the harmonic modes at Γ. One soft mode can dominate that part in a cell.", "known_error": "These weren't themselves checked against measurements. In 356 oxide cells both constants were a median 2% above those of a method in VASP, whose static constant erred by about 25% against measured oxides. That one was 1.6 to 1.8 times too high for five of nine films with much La or Zr, and only 0.4 to 0.6 of the four highest measured constants, those of Nb₂O₅, SrTa₂O₆, LaLuO₃ and a bismuth borate.", "electronic_dielectric_constant": 4.77, "static_dielectric_constant": 28.3, "mean_born_charges_e": {"Nb": 6.83, "O": -2.43, "Ta": 5.63, "Te": 4.6, "Ti": 5.35}}, "run_times": ["r²SCAN+rVV10 relaxation, perturbation theory with a field and Allen–Feldman sums in our DFT code (100 atoms): 724 s on 16 vCPUs (AMD EPYC)."]}